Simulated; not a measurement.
{"formula": "Ba2ZnF8", "space_group": "C2/m", "property": "electric field gradients and quadrupole couplings", "method": {"name": "r²SCAN", "program": "dft", "known_error": "In our tests on 74 crystals, none a known magnet or with a U, 83 quadrupole couplings lay typically 10% from the measured ones, but small ones can be far off, and in four salts with nearly degenerate d orbitals Fe's Mössbauer splittings were mostly 1.6 to 3 times too large."}, "notes": ["The gradients are for atoms at rest. Vzz is the tensor's principal value of largest size. A coupling is the size of eQVzz/h, for the isotope's tabulated quadrupole moment Q (Stone, IAEA, INDC(NDS)-0833, 2021). A site's number counts its element's sites in the structure's order.", "The gradients are those of the magnetic state, whose order, uneven filling of the orbitals or slight distortion can give a site a gradient or an asymmetry that the structure's symmetry forbids. Where it makes a site's atoms differ, the largest is given. An NQR line leaves out the hyperfine field of that order, which would split it.", "The remaining notes are on the crystal's structure and ground state.", "Where the moments lie on non-metals, the gap in r²SCAN can be far narrower than a hybrid functional's.", "r²SCAN can choose the wrong magnetic order, or give one to a crystal that really has none."], "caution": "Some of these results are doubtful; see the notes after them.", "structure": {"cell": {"a": 14.852, "b": 4.562, "c": 5.09, "beta": 110.14}, "sites": [["Ba", "4i", 0.3334, 0, 0.3263], ["Zn", "2a", 0, 0, 0], ["F", "4i", 0.0803, 0, 0.3698], ["F", "4i", 0.1126, 0, 0.9168], ["F", "4i", 0.2698, 0, 0.757], ["F", "4i", 0.4979, 0, 0.1854]], "relaxed_in": "r²SCAN", "starting_structure": "a calculated one from the Alexandria database"}, "values": {"sites": {"Ba": {"Vzz_1e21_V_per_m2": 9.79, "asymmetry": 0.32, "isotope": "137Ba", "quadrupole_coupling_size_MHz": 55.9, "highest_NQR_line_MHz": 28.4}, "Zn": {"Vzz_1e21_V_per_m2": -2.04, "asymmetry": 0.9, "Vzz_axis": "at 39° to its shortest bond (to F)", "isotope": "67Zn", "quadrupole_coupling_size_MHz": 6.03, "highest_NQR_line_MHz": 1.62}, "F1": {"Vzz_1e21_V_per_m2": 17.0, "asymmetry": 0.16}, "F2": {"Vzz_1e21_V_per_m2": 16.5, "asymmetry": 0.14}, "F3": {"Vzz_1e21_V_per_m2": 1.2, "asymmetry": 0.93}, "F4": {"Vzz_1e21_V_per_m2": 26.1, "asymmetry": 0.05}}}, "ground_state": {"method": "r²SCAN", "program": "dft", "energy_above_hull_meV_per_atom": 60, "magnetic_order": "antiferromagnetic"}, "notes_on_the_results": {"notes": ["Where the asymmetry is near 1, Vzz's sign and axis say little."]}, "run_times": {"this_property": ["r²SCAN single point with electric field gradients (22 atoms, 120 k-points, spin-polarised): 34 s on 16 vCPUs (AMD EPYC)."]}}